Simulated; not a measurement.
{"material": "monolayer MoTe₂ on Sc(10-10)", "family": "contacts to monolayer semiconductors", "design": {"channel": "MoTe2", "contact": "Sc", "face": "(10-10)"}, "system": "monolayer MoTe₂ on Sc(10-10)", "channel": "MoTe₂", "contact": "Sc", "contact_structure": "hcp", "contact_face": "(10-10)", "method": "One unstrained sheet on a slab of the contact, relaxed in r²SCAN+rVV10 by our DFT code, with 0.1 eV of Gaussian smearing, from a structure that the learned potential PET-MAD had chosen and relaxed. The free sheet's HSE06 band edges, with spin–orbit shifts from r²SCAN in VASP, are placed by the electrostatic potential at the sheet's innermost atoms. The values are the cells' weighted mean.", "check_against_measurements": {"summary": "Against published spectra of 18 monolayers on clean conductors (such as those of Bruix et al.), hole barriers were 0.20 eV off (root mean square, and 0.64 at worst), and the change from one channel to another 0.13 eV off, while three monolayer transistors' electron barriers (Xing et al. and Liu et al.) were 0.16 to 0.63 eV under the calculated ones. The change from one contact to another is much less sure: in those spectra it was 0.23 eV off, no better than predicting no change (0.20), and in devices, mostly of thicker flakes that were calculated as one sheet, it was 0.34 eV off against 0.42, a gain that rests on one laboratory's series, with only 5 of 14 large calculated changes measured at half their size or more. One more measured contact gave no result, as its relaxation didn't settle. A later comparison, with one spectrum each of MoSSe, WSSe, PtTe₂, phosphorene, arsenene and PbI₂ (such as that of Sakano et al.), was worse: their hole barriers were 0.38 eV off (0.73 for phosphorene), and a change of channel 0.41 eV, against 0.73 for predicting none. Beyond those, only the dichalcogenides of Mo and W, PtSe₂, InSe and GaSe were compared. The other properties, the metallic compounds and most of the other contacts weren't.", "properties": {"electron barrier": {"bar": "missed, with an error of 0.23 eV in a change of contact in spectra, against 0.20 for predicting no change, though it met the bar in devices and, over all the spectra, for a change of channel", "least_change_taken_as_resolved": "0.45 eV"}, "hole barrier": {"bar": "missed, with an error of 0.23 eV in a change of contact in spectra, against 0.20 for predicting no change, though it met the bar in devices and, over all the spectra, for a change of channel", "least_change_taken_as_resolved": "0.45 eV"}}, "failed": {"a barrier's change between two contacts, against spectra": "an error in a change of 0.23 eV, against a bar of 0.40 and 0.20 for predicting no change, though it beat that against devices"}}, "limits": "This is an ideal, clean and static contact to an undoped sheet, unlike a metal that is evaporated straight onto one. The free sheet's edges are moved rigidly, which leaves out the contact's screening of the gap and the mixing of their states. Barriers read from transistors can be far lower. Only pure Fe, Co and Ni have spin, and no charge density wave is looked for, though a contact's free top layer can relax into one. The sheet can shift one thin slab's work function by up to about 0.3 eV.", "caution": "Some of these results are doubtful; see the notes after them.", "definitions": "The electron barrier is the sheet's conduction edge less the Fermi level, and the hole barrier the Fermi level less its valence edge. The spacing is between the two facing planes of atoms. The work of separation parts the two without letting either relax.", "free_sheet": {"structure": "2H", "lattice_A": [3.539, 3.539], "ionisation_energy_eV": 5.079, "electron_affinity_eV": 3.703}, "values": {"electron_barrier_eV": 0.744, "hole_barrier_eV": 0.632, "work_function_of_slab_underside_eV": 3.701, "vacuum_level_change_on_adding_sheet_eV": 0.632, "rigid_work_of_separation_J_per_m2": 1.645, "spacing_between_outer_planes_A": 2.191}, "cells": [{"contact_thickness": "6 planes", "contact_strains": [0.003, -0.0024], "area_A2": 206.06, "weight": 0.5, "values": {"electron_barrier_eV": 0.741, "hole_barrier_eV": 0.635, "work_function_of_slab_underside_eV": 3.715, "vacuum_level_change_on_adding_sheet_eV": 0.618, "rigid_work_of_separation_J_per_m2": 1.641, "spacing_between_outer_planes_A": 2.194}, "largest_force_eV_per_A": 0.027, "structure_from_learned_potential": {"cell_A": [[-0.0, 6.129, 0.0], [-33.618, -3.065, 0.0], [0.0, 0.0, 26.74]], "symbols": ["Mo", "Te", "Te", "Mo", "Te", "Te", "Mo", "Te", "Te", "Mo", "Te", "Te", "Mo", "Te", "Te", "Mo", "Te", "Te", "Mo", "Te", "Te", "Mo", "Te", "Te", "Mo", "Te", "Te", "Mo", "Te", "Te", "Mo", "Te", "Te", "Mo", "Te", "Te", "Mo", "Te", "Te", "Mo", "Te", "Te", "Mo", "Te", "Te", "Mo", "Te", "Te", "Mo", "Te", "Te", "Mo", "Te", "Te", "Mo", "Te", "Te", "Sc", "Sc", "Sc", "Sc", "Sc", "Sc", "Sc", "Sc", "Sc", "Sc", "Sc", "Sc", "Sc", "Sc", "Sc", "Sc", "Sc", "Sc", "Sc", "Sc", "Sc", "Sc", "Sc", "Sc", "Sc", "Sc", "Sc", "Sc", "Sc", "Sc", "Sc", "Sc", "Sc", "Sc", "Sc", "Sc", "Sc", "Sc", "Sc", "Sc", "Sc", "Sc", "Sc", "Sc", "Sc", "Sc", "Sc", "Sc", "Sc", "Sc", "Sc", "Sc", "Sc", "Sc", "Sc", "Sc", "Sc", "Sc", "Sc", "Sc", "Sc", "Sc", "Sc", "Sc", "Sc", "Sc", "Sc", "Sc", "Sc", "Sc", "Sc", "Sc"], "positions_A": [[-46.634, 0.135, 17.349], [-46.837, 2.066, 19.231], [-46.963, 2.173, 15.505], [-43.456, -0.146, 17.383], [-43.267, 2.178, 18.989], [-43.231, 2.133, 15.888], [-45.291, 3.276, 17.364], [-45.11, 5.149, 19.299], [-45.021, 5.177, 15.286], [-39.424, 0.291, 17.327], [-39.654, 2.258, 19.192], [-39.518, 2.339, 15.359], [-41.254, 3.335, 17.321], [-41.383, 5.369, 19.083], [-41.403, 5.498, 15.68], [-35.988, 0.036, 17.49], [-36.045, 2.314, 19.113], [-35.919, 2.379, 16.004], [-37.998, 3.426, 17.442], [-37.862, 5.381, 19.284], [-37.617, 5.288, 15.527], [-32.729, 0.365, 17.672], [-32.605, 2.301, 19.537], [-32.285, 2.215, 15.725], [-33.988, 3.494, 17.526], [-34.354, 5.342, 19.454], [-34.126, 5.472, 15.485], [-28.778, 0.334, 17.823], [-29.063, 2.223, 19.736], [-28.977, 2.271, 15.812], [-30.719, 3.038, 17.776], [-30.815, 5.335, 19.395], [-30.695, 5.332, 16.295], [-25.537, -0.168, 17.83], [-25.521, 2.138, 19.458], [-25.628, 2.094, 16.349], [-27.505, 3.341, 17.862], [-27.29, 5.265, 19.74], [-27.263, 5.166, 15.883], [-22.342, 0.182, 17.689], [-22.021, 2.067, 19.586], [-22.204, 2.003, 15.646], [-23.603, 3.241, 17.745], [-23.747, 5.144, 19.659], [-23.963, 5.165, 15.749], [-18.393, 0.109, 17.43], [-18.512, 2.009, 19.353], [-18.761, 2.11, 15.529], [-20.384, 2.8, 17.597], [-20.282, 5.117, 19.193], [-20.507, 5.066, 16.109], [-15.088, -0.23, 17.441], [-15.02, 2.08, 19.038], [-15.074, 2.045, 15.955], [-17.064, 3.212, 17.438], [-16.817, 5.107, 19.322], [-16.853, 5.104, 15.385], [-2.816, 4.188, 13.537], [-0.266, 0.083, 13.648], [-5.815, 2.776, 13.53], [-8.276, 0.527, 13.631], [-13.828, 3.155, 13.579], [-11.239, -0.847, 13.534], [-16.703, 1.585, 13.546], [-19.42, -0.25, 13.622], [-25.126, 2.346, 13.55], [-22.286, -1.986, 13.602], [-28.115, 0.539, 13.605], [-30.922, -1.3, 13.506], [-33.703, -0.019, 12.582], [-30.929, 1.79, 12.678], [-2.968, 1.235, 12.619], [-5.641, -0.502, 12.492], [-11.184, 2.048, 12.458], [-8.523, 3.741, 12.638], [-13.997, 0.178, 12.581], [-16.739, -1.513, 12.527], [-22.335, 1.072, 12.651], [-19.523, 2.805, 12.612], [-25.179, -0.729, 12.706], [-28.025, -2.547, 12.682], [-1.401, 5.236, 10.814], [-32.218, -2.171, 10.814], [-4.202, 3.448, 10.814], [-7.004, 1.66, 10.814], [-12.607, 4.214, 10.814], [-9.805, -0.128, 10.814], [-15.408, 2.426, 10.814], [-18.21, 0.638, 10.814], [-23.813, 3.192, 10.814], [-21.012, -1.149, 10.814], [-26.615, 1.405, 10.814], [-29.416, -0.383, 10.814], [-32.218, 0.894, 9.79], [-29.416, 2.682, 9.79], [-1.401, 2.171, 9.79], [-4.202, 0.383, 9.79], [-9.805, 2.937, 9.79], [-7.004, 4.725, 9.79], [-12.607, 1.149, 9.79], [-15.408, -0.638, 9.79], [-21.012, 1.915, 9.79], [-18.21, 3.703, 9.79], [-23.813, 0.128, 9.79], [-26.615, -1.66, 9.79], [-33.618, -3.065, 8.044], [-30.817, -1.277, 8.044], [-2.802, 4.342, 8.044], [-5.603, 2.554, 8.044], [-11.206, -1.022, 8.044], [-8.405, 0.766, 8.044], [-14.008, 3.32, 8.044], [-16.809, 1.532, 8.044], [-22.412, -2.043, 8.044], [-19.611, -0.255, 8.044], [-25.214, 2.298, 8.044], [-28.015, 0.511, 8.044], [-30.817, 1.788, 7.0], [-28.015, -2.554, 7.0], [-33.618, 0.0, 7.0], [-2.802, 1.277, 7.0], [-8.405, 3.831, 7.0], [-5.603, -0.511, 7.0], [-11.206, 2.043, 7.0], [-14.008, 0.255, 7.0], [-19.611, 2.809, 7.0], [-16.809, -1.532, 7.0], [-22.412, 1.022, 7.0], [-25.214, -0.766, 7.0]]}, "structure_after_dft": {"cell_A": [[-0.0, 6.129, 0.0], [-33.618, -3.065, 0.0], [0.0, 0.0, 26.74]], "symbols": ["Mo", "Te", "Te", "Mo", "Te", "Te", "Mo", "Te", "Te", "Mo", "Te", "Te", "Mo", "Te", "Te", "Mo", "Te", "Te", "Mo", "Te", "Te", "Mo", "Te", "Te", "Mo", "Te", "Te", "Mo", "Te", "Te", "Mo", "Te", "Te", "Mo", "Te", "Te", "Mo", "Te", "Te", "Mo", "Te", "Te", "Mo", "Te", "Te", "Mo", "Te", "Te", "Mo", "Te", "Te", "Mo", "Te", "Te", "Mo", "Te", "Te", "Sc", "Sc", "Sc", "Sc", "Sc", "Sc", "Sc", "Sc", "Sc", "Sc", "Sc", "Sc", "Sc", "Sc", "Sc", "Sc", "Sc", "Sc", "Sc", "Sc", "Sc", "Sc", "Sc", "Sc", "Sc", "Sc", "Sc", "Sc", "Sc", "Sc", "Sc", "Sc", "Sc", "Sc", "Sc", "Sc", "Sc", "Sc", "Sc", "Sc", "Sc", "Sc", "Sc", "Sc", "Sc", "Sc", "Sc", "Sc", "Sc", "Sc", "Sc", "Sc", "Sc", "Sc", "Sc", "Sc", "Sc", "Sc", "Sc", "Sc", "Sc", "Sc", "Sc", "Sc", "Sc", "Sc", "Sc", "Sc", "Sc", "Sc", "Sc", "Sc"], "positions_A": [[-46.629, 0.031, 17.354], [-46.81, 2.037, 19.193], [-46.977, 2.134, 15.566], [-43.487, -0.159, 17.404], [-43.191, 2.149, 18.999], [-43.179, 2.091, 15.855], [-45.196, 3.26, 17.368], [-45.098, 5.108, 19.333], [-44.981, 5.128, 15.289], [-39.396, 0.325, 17.313], [-39.616, 2.268, 19.201], [-39.454, 2.358, 15.395], [-41.212, 3.306, 17.315], [-41.354, 5.388, 19.042], [-41.399, 5.49, 15.675], [-35.883, 0.083, 17.489], [-35.977, 2.329, 19.132], [-35.872, 2.38, 15.943], [-37.915, 3.392, 17.457], [-37.794, 5.397, 19.245], [-37.571, 5.289, 15.56], [-32.63, 0.345, 17.652], [-32.518, 2.329, 19.474], [-32.255, 2.256, 15.714], [-33.976, 3.504, 17.505], [-34.272, 5.358, 19.451], [-34.062, 5.496, 15.499], [-28.678, 0.356, 17.753], [-29.033, 2.231, 19.659], [-28.917, 2.361, 15.706], [-30.645, 3.123, 17.702], [-30.708, 5.376, 19.34], [-30.599, 5.397, 16.186], [-25.488, -0.169, 17.849], [-25.512, 2.123, 19.5], [-25.552, 2.074, 16.355], [-27.432, 3.342, 17.822], [-27.279, 5.256, 19.716], [-27.127, 5.151, 15.806], [-22.258, 0.145, 17.746], [-21.979, 2.03, 19.656], [-22.175, 1.973, 15.708], [-23.582, 3.187, 17.83], [-23.724, 5.132, 19.708], [-23.869, 5.104, 15.855], [-18.41, 0.031, 17.468], [-18.48, 1.978, 19.368], [-18.754, 2.073, 15.592], [-20.376, 2.804, 17.647], [-20.243, 5.081, 19.256], [-20.486, 5.023, 16.068], [-15.123, -0.21, 17.48], [-14.983, 2.059, 19.082], [-15.072, 2.01, 15.905], [-16.992, 3.199, 17.476], [-16.803, 5.088, 19.373], [-16.835, 5.053, 15.43], [-2.835, 4.234, 13.471], [-0.258, 0.083, 13.608], [-5.815, 2.778, 13.53], [-8.268, 0.493, 13.608], [-13.816, 3.141, 13.543], [-11.255, -0.827, 13.544], [-16.709, 1.612, 13.518], [-19.434, -0.241, 13.578], [-25.145, 2.296, 13.536], [-22.301, -1.927, 13.558], [-28.206, 0.466, 13.635], [-30.937, -1.305, 13.446], [-33.745, -0.044, 12.589], [-31.008, 1.777, 12.659], [-3.009, 1.259, 12.637], [-5.635, -0.502, 12.488], [-11.171, 2.045, 12.444], [-8.545, 3.705, 12.658], [-14.002, 0.15, 12.622], [-16.726, -1.497, 12.541], [-22.318, 1.128, 12.668], [-19.5, 2.82, 12.653], [-25.178, -0.754, 12.73], [-28.067, -2.594, 12.713], [-1.401, 5.236, 10.804], [-32.218, -2.171, 10.804], [-4.202, 3.448, 10.804], [-7.004, 1.66, 10.804], [-12.607, 4.214, 10.804], [-9.805, -0.128, 10.804], [-15.408, 2.426, 10.804], [-18.21, 0.638, 10.804], [-23.813, 3.192, 10.804], [-21.012, -1.149, 10.804], [-26.615, 1.405, 10.804], [-29.416, -0.383, 10.804], [-32.218, 0.894, 9.783], [-29.416, 2.682, 9.783], [-1.401, 2.171, 9.783], [-4.202, 0.383, 9.783], [-9.805, 2.937, 9.783], [-7.004, 4.725, 9.783], [-12.607, 1.149, 9.783], [-15.408, -0.638, 9.783], [-21.012, 1.915, 9.783], [-18.21, 3.703, 9.783], [-23.813, 0.128, 9.783], [-26.615, -1.66, 9.783], [-33.618, -3.065, 8.035], [-30.817, -1.277, 8.035], [-2.802, 4.342, 8.035], [-5.603, 2.554, 8.035], [-11.206, -1.022, 8.035], [-8.405, 0.766, 8.035], [-14.008, 3.32, 8.035], [-16.809, 1.532, 8.035], [-22.412, -2.043, 8.035], [-19.611, -0.255, 8.035], [-25.214, 2.298, 8.035], [-28.015, 0.511, 8.035], [-30.817, 1.788, 7.043], [-28.015, -2.554, 7.043], [-33.618, 0.0, 7.043], [-2.802, 1.277, 7.043], [-8.405, 3.831, 7.043], [-5.603, -0.511, 7.043], [-11.206, 2.043, 7.043], [-14.008, 0.255, 7.043], [-19.611, 2.809, 7.043], [-16.809, -1.532, 7.043], [-22.412, 1.022, 7.043], [-25.214, -0.766, 7.043]]}}, {"contact_thickness": "8 planes", "contact_strains": [0.003, -0.0024], "area_A2": 206.06, "weight": 0.5, "values": {"electron_barrier_eV": 0.746, "hole_barrier_eV": 0.63, "work_function_of_slab_underside_eV": 3.686, "vacuum_level_change_on_adding_sheet_eV": 0.645, "rigid_work_of_separation_J_per_m2": 1.649, "spacing_between_outer_planes_A": 2.188}, "largest_force_eV_per_A": 0.033, "structure_from_learned_potential": {"cell_A": [[-0.0, 6.129, 0.0], [-33.618, -3.065, 0.0], [0.0, 0.0, 29.608]], "symbols": ["Mo", "Te", "Te", "Mo", "Te", "Te", "Mo", "Te", "Te", "Mo", "Te", "Te", "Mo", "Te", "Te", "Mo", "Te", "Te", "Mo", "Te", "Te", "Mo", "Te", "Te", "Mo", "Te", "Te", "Mo", "Te", "Te", "Mo", "Te", "Te", "Mo", "Te", "Te", "Mo", "Te", "Te", "Mo", "Te", "Te", "Mo", "Te", "Te", "Mo", "Te", "Te", "Mo", "Te", "Te", "Mo", "Te", "Te", "Mo", "Te", "Te", "Sc", "Sc", "Sc", "Sc", "Sc", "Sc", "Sc", "Sc", "Sc", "Sc", "Sc", "Sc", "Sc", "Sc", "Sc", "Sc", "Sc", "Sc", "Sc", "Sc", "Sc", "Sc", "Sc", "Sc", "Sc", "Sc", "Sc", "Sc", "Sc", "Sc", "Sc", "Sc", "Sc", "Sc", "Sc", "Sc", "Sc", "Sc", "Sc", "Sc", "Sc", "Sc", "Sc", "Sc", "Sc", "Sc", "Sc", "Sc", "Sc", "Sc", "Sc", "Sc", "Sc", "Sc", "Sc", "Sc", "Sc", "Sc", "Sc", "Sc", "Sc", "Sc", "Sc", "Sc", "Sc", "Sc", "Sc", "Sc", "Sc", "Sc", "Sc", "Sc", "Sc", "Sc", "Sc", "Sc", "Sc", "Sc", "Sc", "Sc", "Sc", "Sc", "Sc", "Sc", "Sc", "Sc", "Sc", "Sc", "Sc", "Sc", "Sc", "Sc", "Sc", "Sc", "Sc", "Sc"], "positions_A": [[-56.374, 1.497, 20.374], [-56.729, 3.348, 22.3], [-56.514, 3.476, 18.341], [-53.095, 1.051, 20.621], [-53.195, 3.347, 22.239], [-53.062, 3.354, 19.142], [-55.108, 4.507, 20.516], [-54.983, 6.441, 22.38], [-54.661, 6.364, 18.565], [-49.88, 1.349, 20.733], [-49.681, 3.277, 22.608], [-49.611, 3.176, 18.76], [-51.149, 4.481, 20.676], [-51.453, 6.363, 22.592], [-51.337, 6.421, 18.662], [-45.976, 1.253, 20.653], [-46.129, 3.159, 22.562], [-46.318, 3.173, 18.656], [-47.907, 3.977, 20.719], [-47.908, 6.28, 22.35], [-47.986, 6.239, 19.237], [-42.752, 0.804, 20.498], [-42.651, 3.121, 22.096], [-42.886, 3.068, 19.009], [-44.711, 4.319, 20.596], [-44.392, 6.208, 22.491], [-44.577, 6.141, 18.562], [-39.447, 1.207, 20.326], [-39.191, 3.098, 22.212], [-39.243, 3.094, 18.274], [-40.769, 4.236, 20.326], [-40.881, 6.135, 22.25], [-41.147, 6.232, 18.417], [-35.404, 1.181, 20.23], [-35.604, 3.112, 22.114], [-35.736, 3.214, 18.385], [-37.472, 3.886, 20.324], [-37.403, 6.197, 21.92], [-37.469, 6.159, 18.836], [-32.23, 0.899, 20.262], [-32.039, 3.222, 21.87], [-32.01, 3.178, 18.766], [-34.063, 4.321, 20.245], [-33.878, 6.194, 22.181], [-33.799, 6.22, 18.168], [-28.198, 1.348, 20.204], [-28.422, 3.314, 22.07], [-28.3, 3.389, 18.239], [-30.031, 4.379, 20.201], [-30.153, 6.418, 21.96], [-30.177, 6.542, 18.559], [-24.758, 1.103, 20.347], [-24.805, 3.378, 21.972], [-24.695, 3.446, 18.86], [-26.771, 4.481, 20.313], [-26.624, 6.44, 22.151], [-26.401, 6.345, 18.402], [-2.62, 4.187, 16.454], [-0.022, 0.166, 16.405], [-5.492, 2.596, 16.422], [-8.219, 0.778, 16.497], [-13.941, 3.362, 16.413], [-11.096, -0.969, 16.473], [-16.921, 1.558, 16.483], [-19.715, -0.287, 16.376], [-25.208, 2.148, 16.412], [-22.675, -1.932, 16.505], [-28.218, 0.744, 16.397], [-30.685, -1.497, 16.505], [-33.59, 0.009, 15.341], [-30.923, 1.713, 15.506], [-2.786, 1.203, 15.459], [-5.537, -0.496, 15.41], [-11.14, 2.089, 15.532], [-8.322, 3.828, 15.494], [-13.984, 0.289, 15.573], [-16.825, -1.528, 15.55], [-22.484, 1.017, 15.445], [-19.716, 2.812, 15.542], [-25.372, -0.799, 15.49], [-28.045, -2.533, 15.371], [-1.401, 5.236, 13.701], [-32.218, -2.171, 13.701], [-4.202, 3.448, 13.701], [-7.004, 1.66, 13.701], [-12.607, 4.214, 13.701], [-9.805, -0.128, 13.701], [-15.408, 2.426, 13.701], [-18.21, 0.638, 13.701], [-23.813, 3.192, 13.701], [-21.012, -1.149, 13.701], [-26.615, 1.405, 13.701], [-29.416, -0.383, 13.701], [-32.218, 0.894, 12.713], [-29.416, 2.682, 12.713], [-1.401, 2.171, 12.713], [-4.202, 0.383, 12.713], [-9.805, 2.937, 12.713], [-7.004, 4.725, 12.713], [-12.607, 1.149, 12.713], [-15.408, -0.638, 12.713], [-21.012, 1.915, 12.713], [-18.21, 3.703, 12.713], [-23.813, 0.128, 12.713], [-26.615, -1.66, 12.713], [-33.618, -3.065, 10.784], [-30.817, -1.277, 10.784], [-2.802, 4.342, 10.784], [-5.603, 2.554, 10.784], [-11.206, -1.022, 10.784], [-8.405, 0.766, 10.784], [-14.008, 3.32, 10.784], [-16.809, 1.532, 10.784], [-22.412, -2.043, 10.784], [-19.611, -0.255, 10.784], [-25.214, 2.298, 10.784], [-28.015, 0.511, 10.784], [-30.817, 1.788, 9.777], [-28.015, -2.554, 9.777], [-33.618, 0.0, 9.777], [-2.802, 1.277, 9.777], [-8.405, 3.831, 9.777], [-5.603, -0.511, 9.777], [-11.206, 2.043, 9.777], [-14.008, 0.255, 9.777], [-19.611, 2.809, 9.777], [-16.809, -1.532, 9.777], [-22.412, 1.022, 9.777], [-25.214, -0.766, 9.777], [-32.218, -2.171, 8.05], [-29.416, -0.383, 8.05], [-1.401, 5.236, 8.05], [-4.202, 3.448, 8.05], [-9.805, -0.128, 8.05], [-7.004, 1.66, 8.05], [-12.607, 4.214, 8.05], [-15.408, 2.426, 8.05], [-21.012, -1.149, 8.05], [-18.21, 0.638, 8.05], [-23.813, 3.192, 8.05], [-26.615, 1.405, 8.05], [-29.416, 2.682, 7.0], [-26.615, -1.66, 7.0], [-32.218, 0.894, 7.0], [-1.401, 2.171, 7.0], [-7.004, 4.725, 7.0], [-4.202, 0.383, 7.0], [-9.805, 2.937, 7.0], [-12.607, 1.149, 7.0], [-18.21, 3.703, 7.0], [-15.408, -0.638, 7.0], [-21.012, 1.915, 7.0], [-23.813, 0.128, 7.0]]}, "structure_after_dft": {"cell_A": [[-0.0, 6.129, 0.0], [-33.618, -3.065, 0.0], [0.0, 0.0, 29.608]], "symbols": ["Mo", "Te", "Te", "Mo", "Te", "Te", "Mo", "Te", "Te", "Mo", "Te", "Te", "Mo", "Te", "Te", "Mo", "Te", "Te", "Mo", "Te", "Te", "Mo", "Te", "Te", "Mo", "Te", "Te", "Mo", "Te", "Te", "Mo", "Te", "Te", "Mo", "Te", "Te", "Mo", "Te", "Te", "Mo", "Te", "Te", "Mo", "Te", "Te", "Mo", "Te", "Te", "Mo", "Te", "Te", "Mo", "Te", "Te", "Mo", "Te", "Te", "Sc", "Sc", "Sc", "Sc", "Sc", "Sc", "Sc", "Sc", "Sc", "Sc", "Sc", "Sc", "Sc", "Sc", "Sc", "Sc", "Sc", "Sc", "Sc", "Sc", "Sc", "Sc", "Sc", "Sc", "Sc", "Sc", "Sc", "Sc", "Sc", "Sc", "Sc", "Sc", "Sc", "Sc", "Sc", "Sc", "Sc", "Sc", "Sc", "Sc", "Sc", "Sc", "Sc", "Sc", "Sc", "Sc", "Sc", "Sc", "Sc", "Sc", "Sc", "Sc", "Sc", "Sc", "Sc", "Sc", "Sc", "Sc", "Sc", "Sc", "Sc", "Sc", "Sc", "Sc", "Sc", "Sc", "Sc", "Sc", "Sc", "Sc", "Sc", "Sc", "Sc", "Sc", "Sc", "Sc", "Sc", "Sc", "Sc", "Sc", "Sc", "Sc", "Sc", "Sc", "Sc", "Sc", "Sc", "Sc", "Sc", "Sc", "Sc", "Sc", "Sc", "Sc", "Sc", "Sc"], "positions_A": [[-56.374, 1.495, 20.378], [-56.679, 3.351, 22.318], [-56.474, 3.492, 18.355], [-53.052, 1.103, 20.569], [-53.116, 3.364, 22.203], [-53.008, 3.387, 19.063], [-55.042, 4.474, 20.52], [-54.922, 6.448, 22.348], [-54.664, 6.372, 18.584], [-49.847, 1.328, 20.688], [-49.691, 3.241, 22.583], [-49.534, 3.132, 18.673], [-51.081, 4.476, 20.62], [-51.441, 6.345, 22.529], [-51.33, 6.479, 18.56], [-45.989, 1.179, 20.697], [-46.138, 3.116, 22.582], [-46.281, 3.097, 18.712], [-47.896, 3.94, 20.717], [-47.921, 6.238, 22.366], [-47.962, 6.189, 19.234], [-42.78, 0.781, 20.524], [-42.656, 3.065, 22.131], [-42.896, 3.006, 18.957], [-44.675, 4.258, 20.62], [-44.395, 6.144, 22.527], [-44.576, 6.078, 18.581], [-39.416, 1.178, 20.358], [-39.217, 3.07, 22.251], [-39.248, 3.027, 18.307], [-40.82, 4.151, 20.348], [-40.894, 6.089, 22.256], [-41.165, 6.186, 18.462], [-35.428, 1.097, 20.235], [-35.604, 3.084, 22.089], [-35.776, 3.184, 18.437], [-37.522, 3.888, 20.365], [-37.397, 6.169, 21.96], [-37.489, 6.119, 18.802], [-32.278, 0.886, 20.285], [-31.985, 3.198, 21.879], [-31.978, 3.143, 18.748], [-34.006, 4.298, 20.251], [-33.896, 6.156, 22.208], [-33.775, 6.172, 18.172], [-28.184, 1.38, 20.195], [-28.408, 3.325, 22.08], [-28.244, 3.41, 18.27], [-30.005, 4.359, 20.192], [-30.143, 6.442, 21.92], [-30.19, 6.545, 18.557], [-24.679, 1.145, 20.362], [-24.76, 3.389, 22.006], [-24.661, 3.445, 18.824], [-26.704, 4.451, 20.338], [-26.579, 6.454, 22.126], [-26.367, 6.345, 18.45], [-2.619, 4.171, 16.431], [-0.036, 0.182, 16.427], [-5.497, 2.609, 16.406], [-8.236, 0.782, 16.457], [-13.94, 3.328, 16.418], [-11.096, -0.925, 16.439], [-16.988, 1.505, 16.506], [-19.72, -0.282, 16.33], [-25.233, 2.196, 16.369], [-22.652, -1.94, 16.476], [-28.218, 0.728, 16.41], [-30.688, -1.529, 16.494], [-33.578, 0.007, 15.332], [-30.94, 1.68, 15.506], [-2.79, 1.177, 15.479], [-5.528, -0.487, 15.424], [-11.12, 2.134, 15.538], [-8.298, 3.835, 15.515], [-13.972, 0.272, 15.59], [-16.845, -1.555, 15.576], [-22.517, 1.006, 15.458], [-19.77, 2.809, 15.518], [-25.391, -0.78, 15.494], [-28.029, -2.534, 15.371], [-1.401, 5.236, 13.694], [-32.218, -2.171, 13.694], [-4.202, 3.448, 13.694], [-7.004, 1.66, 13.694], [-12.607, 4.214, 13.694], [-9.805, -0.128, 13.694], [-15.408, 2.426, 13.694], [-18.21, 0.638, 13.694], [-23.813, 3.192, 13.694], [-21.012, -1.149, 13.694], [-26.615, 1.405, 13.694], [-29.416, -0.383, 13.694], [-32.218, 0.894, 12.716], [-29.416, 2.682, 12.716], [-1.401, 2.171, 12.716], [-4.202, 0.383, 12.716], [-9.805, 2.937, 12.716], [-7.004, 4.725, 12.716], [-12.607, 1.149, 12.716], [-15.408, -0.638, 12.716], [-21.012, 1.915, 12.716], [-18.21, 3.703, 12.716], [-23.813, 0.128, 12.716], [-26.615, -1.66, 12.716], [-33.618, -3.065, 10.796], [-30.817, -1.277, 10.796], [-2.802, 4.342, 10.796], [-5.603, 2.554, 10.796], [-11.206, -1.022, 10.796], [-8.405, 0.766, 10.796], [-14.008, 3.32, 10.796], [-16.809, 1.532, 10.796], [-22.412, -2.043, 10.796], [-19.611, -0.255, 10.796], [-25.214, 2.298, 10.796], [-28.015, 0.511, 10.796], [-30.817, 1.788, 9.775], [-28.015, -2.554, 9.775], [-33.618, 0.0, 9.775], [-2.802, 1.277, 9.775], [-8.405, 3.831, 9.775], [-5.603, -0.511, 9.775], [-11.206, 2.043, 9.775], [-14.008, 0.255, 9.775], [-19.611, 2.809, 9.775], [-16.809, -1.532, 9.775], [-22.412, 1.022, 9.775], [-25.214, -0.766, 9.775], [-32.218, -2.171, 8.047], [-29.416, -0.383, 8.047], [-1.401, 5.236, 8.047], [-4.202, 3.448, 8.047], [-9.805, -0.128, 8.047], [-7.004, 1.66, 8.047], [-12.607, 4.214, 8.047], [-15.408, 2.426, 8.047], [-21.012, -1.149, 8.047], [-18.21, 0.638, 8.047], [-23.813, 3.192, 8.047], [-26.615, 1.405, 8.047], [-29.416, 2.682, 7.041], [-26.615, -1.66, 7.041], [-32.218, 0.894, 7.041], [-1.401, 2.171, 7.041], [-7.004, 4.725, 7.041], [-4.202, 0.383, 7.041], [-9.805, 2.937, 7.041], [-12.607, 1.149, 7.041], [-18.21, 3.703, 7.041], [-15.408, -0.638, 7.041], [-21.012, 1.915, 7.041], [-23.813, 0.128, 7.041]]}}], "notes_on_the_results": {"notes": ["in the first cell, the atoms of the sheet's lowest plane lie from 1.74 to 2.81 Å over the contact's top plane, and the barriers are means over places that differ by up to 0.28 eV", "in the second cell, the atoms of the sheet's lowest plane lie from 1.74 to 2.80 Å over the contact's top plane, and the barriers are means over places that differ by up to 0.28 eV", "the sheet is chemically bound, by over 1 J/m², so mixed states may lie in its gap, and the barriers only say where the free sheet's edges would lie"]}, "run_times": ["starting structure from the learned potential PET-MAD, 2 runs (129 to 153 atoms): 176 to 195 s each on 16 vCPUs (AMD EPYC).", "r²SCAN+rVV10 relaxation in our DFT code, 2 runs (129 to 153 atoms): 1,691 to 1,897 s each on 60 vCPUs (AMD EPYC).", "r²SCAN+rVV10 single point in our DFT code, 2 runs (129 to 153 atoms): 436 to 961 s each on 60 vCPUs (AMD EPYC, Intel Xeon).", "r²SCAN+rVV10 single points on the whole and its two parts in our DFT code, 2 runs (129 to 153 atoms): 541 to 917 s each on 60 vCPUs (AMD EPYC)."]}